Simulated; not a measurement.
{"fragment": "CHC", "formula": "C2H", "face": "Rh(100)", "about": "Part of a network of reactions for the thermal atomic layer deposition of Rh on itself. The slab was cut from the crystal at rev-vdW-DF2's lattice (a = 3.811 Å), and is 7.6 Å thick, with its lowest 60% of atoms held. In rev-vdW-DF2 its surface energy is 14% above that of the lowest face that was tried, (111). In rev-vdW-DF2's tests of this slab with Cl, CO and an adatom, a finer k-mesh than the energies' moved an energy of adsorption by up to 0.01 eV (0.6%), a wider cell (where the site was the same) by 0.007 eV (0.4%), and more held layers by 0.02 eV (1.1%), where the percentages are of those energies' mean size.", "method": "Plane-wave PAW DFT. rev-vdW-DF2 made the structures and vibrations, from starts that learned potentials proposed, and r²SCAN+rVV10, optB88-vdW and RPBE are single points on those structures. optB88-vdW is close kin to rev-vdW-DF2, so their agreement shows little, and RPBE has no dispersion, so it binds large fragments too weakly. A star marks what is adsorbed. Each fragment is alone in its cell on a clean face, where a film that grows is crowded and rough. Energies are electronic, with no zero-point energy unless they say so. The slab is Rh80, with its lowest 48 atoms held, in a cell of 1.16 nm² by 22.5 Å, with a dipole correction. Its k-mesh is 2×2 shifted for structures and 3×3 for energies, which are extrapolated from a Gaussian smearing of 0.2 eV. Each energy had a search for lower electronic states. rev-vdW-DF2's also tested for a magnet, and the other methods have spin only where it found one. Free molecules and solids were relaxed in rev-vdW-DF2 too, in cells and meshes of their own, and each method has one cutoff for them and the slab. Atoms count as bonded within 1.22 times the sum of their covalent radii plus 0.1 Å, and hollows of different stacking aren't told apart. Wavenumbers are with the slab held still, so by the reduced mass the stretch of a bond to one of its atoms is too low, by up to about half where that atom is much the lighter.", "search": "The learned potential PET-MAD relaxed 40 starts, which were made by docking it at random sites. It then tried 16 changes to the lowest. Another learned potential relaxed 96 more starts. DFT relaxed 1 of the proposed structures.", "known_errors": ["Against 9 binding energies of H, O and small molecules on Ru, Rh and Ir, derived from measurements, the mean absolute error was 0.33 eV (29% of the mean size) in rev-vdW-DF2, 0.49 (43%) in r²SCAN+rVV10, 0.33 (29%) in optB88-vdW and 0.29 (25%) in RPBE. In rev-vdW-DF2, all of them were too strong. RPBE's error is mostly that of NH₃ and two alkanes, which it binds too weakly or not at all. In rev-vdW-DF2, 7 differences between them of over 0.2 eV (0.61 on average) were 25% off, and 100% had the right sign. So rev-vdW-DF2 missed our pass mark (0.2 eV and 25%, with differences under 50% off and 85% right in sign). Trends between faces are barely tested. No measured case had a halogen, a precursor or a large ligand, or was on Mo or a compound.", "A random 75 early fragments were searched again, about three times as hard and from another seed. In rev-vdW-DF2 that found a state over 0.1 eV lower (3% of a mean formation energy) in 6 of them, by at most 0.8 eV. The larger ones among them had had about 50 to 65 starts on PET-MAD, where later ones have 112."], "formation_energy_eV": {"reaction": "2 CH4(g) → CHC* + 3.5 H2(g)", "rev-vdW-DF2": 1.78, "r²SCAN+rVV10": 1.89, "optB88-vdW": 1.88, "RPBE": 2.51, "range": "0.73 eV, 36% of their mean size (0.11 eV without RPBE)", "signs": "agree"}, "in_rev-vdW-DF2": {"bonded": "C to 4 Rh; C to 2 Rh", "bonds_to_the_slab_Å": {"C1–Rh(s)": [2.0, 2.0, 2.32, 2.32], "C2–Rh(s)": [2.08, 2.08]}, "own_bonds_Å": {"C1–C2": 1.37, "C2–H3": 1.09}, "bader_charge_e": -0.45, "bader_charges_e": {"C1": -0.33, "C2": -0.24, "H3": 0.12}, "work_function_eV": {"clean": 5.37, "with_it": 5.18}, "d_band_centre_of_the_bonded_atoms_when_clean_eV": -1.69, "largest_move_of_a_slab_atom_Å": 0.11, "wavenumbers_cm-1": "197 292 373 380 449 659 842 1297 3107", "structure_Å": "C1 0.00 0.00 1.03; C2 -1.24 0.00 1.62; H3 -1.63 0.00 2.63; Rh(s) -1.63 -1.35 0.09; Rh(s) -1.63 1.35 0.09; Rh(s) 1.13 -1.36 0.08; Rh(s) 1.13 1.36 0.08"}, "run_times": ["a search for a fragment's poses with the learned potential PET-MAD (83 atoms): 117 s on 16 vCPUs (AMD EPYC).", "relaxations with a learned potential, and not DFT (83 atoms): 14 s on one shared H100.", "rev-vdW-DF2 relaxation of a slab, 2 runs (80 to 83 atoms): 67 to 164 s each on 16 vCPUs (Intel Xeon).", "rev-vdW-DF2 single point on a slab, with a search for lower electronic states, 3 runs (80 to 83 atoms): 26 to 531 s each on 16 vCPUs (AMD EPYC).", "r²SCAN+rVV10 single point on a slab, with a search for lower electronic states, 2 runs (80 to 83 atoms): 157 to 309 s each on 16 vCPUs (AMD EPYC, Intel Xeon).", "optB88-vdW single point on a slab, with a search for lower electronic states, 2 runs (80 to 83 atoms): 65 to 98 s each on 16 vCPUs (AMD EPYC, Intel Xeon).", "RPBE single point on a slab, with a search for lower electronic states, 2 runs (80 to 83 atoms): 41 to 59 s each on 16 vCPUs (AMD EPYC, Intel Xeon).", "rev-vdW-DF2 force constants of an adsorbate by finite differences in the DFT code (83 atoms): 1,391 s on 16 vCPUs (Intel Xeon)."]}